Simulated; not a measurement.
{"formula": "Cs3KIn2Br6", "space_group": "C2/m", "property": "effective masses", "method": {"name": "r²SCAN+rVV10 without spin–orbit coupling or phonons, as the bare bands' conductivity masses, averaged over each edge's carriers at 300 K", "program": "The DFT code and BoltzTraP2 26.3.1", "known_error": "We have no test on bands as narrow as its holes', whose masses depend strongly on the functional, and whose real carriers often hop as small polarons, while in our tests the electrons' masses of 12 semiconductors were 8% off HSE06's."}, "notes": ["A carrier's mass is the harmonic mean over directions.", "The distance to the next band is the least at one k-point, among the states within 0.1 eV of the edge.", "Spin–orbit coupling on its heavy atoms can change the masses markedly.", "Values are capped at 50 mₑ. A heavier mass is only rough, and the interpolation's noise can make it far too light.", "Coordinates of k are in the reciprocal axes of the conventional cell.", "The remaining notes are on the crystal's structure and ground state.", "The gap of a halide in r²SCAN+rVV10 is typically 25 to 35% too narrow, by our tests."], "caution": "The crystal's structure or ground state is in some doubt; see the notes after the results.", "values": {"electron_mass_mₑ": 0.85, "electron_masses_by_direction_mₑ": {"along b": 0.41, "at 2° from c": 0.94, "at 2° from the normal to the bc plane": 30}, "electron_density_of_states_mass_mₑ": 1.6, "effective_density_of_conduction_states_at_300_K_per_cm3": 4.9e+19, "conduction_bottom_at": "zone-boundary point k = (0, 0, 0.5)", "distance_to_the_next_conduction_band_eV": 0.06, "hole_mass_mₑ": 3.3, "hole_masses_by_direction_mₑ": {"along b": 1.5, "along c": 4.6, "normal to the bc plane": "over 50"}, "hole_density_of_states_mass_mₑ": 4.7, "effective_density_of_valence_states_at_300_K_per_cm3": 2.6e+20, "valence_top_at": "zone-boundary point k = (0.5, 0.5, −0.5)", "distance_to_the_next_valence_band_eV": 0.01}, "structure": {"cell": {"a": 20.275, "b": 5.061, "c": 9.23, "beta": 94.37}, "sites": [["Cs", "2a", 0, 0, 0], ["Cs", "4i", 0.313, 0, 0.7485], ["K", "2c", 0, 0, 0.5], ["In", "4i", 0.3398, 0, 0.2548], ["Br", "4i", 0.1568, 0, 0.5116], ["Br", "4i", 0.1681, 0, -0.0283], ["Br", "4i", 0.4869, 0, 0.2687]], "relaxed_in": "r²SCAN+rVV10", "starting_structure": "a calculated one from the Alexandria database"}, "ground_state": {"method": "r²SCAN+rVV10", "program": "dft", "energy_above_hull_meV_per_atom": 56, "magnetic_order": "none"}, "notes_on_the_results": {"notes": ["Holes, whose edge lies at the zone-boundary point k = (0.5, 0.5, −0.5): 1.47 mₑ along b, 4.63 along c and 79 normal to the bc plane, with a harmonic mean of 3.30. Their density-of-states mass, with all bands and valleys, is 4.73 mₑ. At the edge's own wavevector, the next band lies 0.05 eV lower. Among the states within 0.1 eV of the edge, that vertical distance falls to about 0.01 eV.", "The remaining notes are on the crystal's structure and ground state.", "The crystal's relaxation moved far from the starting structure."]}, "run_times": {"this_property": ["r²SCAN+rVV10 single point with band energies, 5 runs (12 atoms, 25 k-points): from 11 s (bands at 39 k-points) to 26 s (bands at 262 k-points) on 16 vCPUs, summing to 84 s.", "r²SCAN+rVV10 single point with band energies (12 atoms, 25 k-points, bands at 1 k-point): 11 s on 4 vCPUs (Intel Xeon).", "BoltzTraP2, band interpolation and Boltzmann transport (12 atoms, 5 bands, 525 irreducible k-points): 4 s on 4 vCPUs (Intel Xeon).", "Together these used 23 vCPU-minutes."]}}